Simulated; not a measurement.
{"formula": "MnCoGe", "space_group": "Ima2", "property": "plasma frequency and Fermi velocity", "method": {"name": "r²SCAN", "program": "The DFT code and BoltzTraP2 26.3.1", "known_error": "In our tests on 28 metals, its plasma frequencies missed the measured ones by 13% in the median and were mostly too high, most of all in the magnets Fe and FeSn, at 1.7 and 2.6 times the measured."}, "notes": ["BoltzTraP2 interpolated the bands from 1024 irreducible k-points. The sums over the Fermi surface are at 300 K, without spin–orbit coupling. The plasma frequency is Drude's, unscreened. All electrons are taken to have one mean free path λ, which isn't calculated. Correlations that make electrons heavier are left out.", "These are the figures of the magnetic order that is given, and can change much with that order.", "The remaining notes are on the crystal's structure and ground state.", "r²SCAN can give a metal moments that are too large, or that the real one lacks, and can choose the wrong order.", "r²SCAN's large moments on Mn made several metals' volumes over 5% too large in our tests."], "values": {"plasma_frequency_eV": 2.55, "rms_fermi_velocity_1e5_m_per_s": 3.44, "resistivity_times_mean_free_path_1e-16_ohm_m2": 32.0, "lowest_plasma_frequency_eV": 1.97, "highest_plasma_frequency_eV": 2.97, "resistivity_times_mean_free_path_along_best_axis_1e-16_ohm_m2": 23.2, "resistivity_times_mean_free_path_along_worst_axis_1e-16_ohm_m2": 50.7, "spin_polarisation_of_current_percent": 77}, "structure": {"cell": {"a": 6.786, "b": 10.843, "c": 6.337}, "sites": [["Mn", "4b", 0.25, 0.0077, 0], ["Mn", "4b", 0.25, 0.2162, 0.372], ["Mn", "4b", 0.25, 0.6903, 0.8963], ["Co", "4a", 0, 0, 0.3398], ["Co", "8c", 0.0357, 0.6268, 0.2228], ["Ge", "4b", 0.25, 0.0265, 0.6015], ["Ge", "8c", 0.0086, 0.6686, 0.5903]], "relaxed_in": "r²SCAN", "starting_structure": "a calculated one from the Open Quantum Materials Database"}, "ground_state": {"method": "r²SCAN", "program": "dft", "energy_above_hull_meV_per_atom": 0, "magnetic_order": "ferromagnetic"}, "notes_on_the_results": {"notes": ["The plasma frequency is 2.97 eV along c, 2.60 along a and 1.97 along b, with a root mean square of 2.55.", "The resistivity times λ is 23.2 × 10⁻¹⁶ Ω m² along c, 32.1 along a and 50.7 along b, with a harmonic mean of 32.0.", "The mean plasma frequency is 2.39 eV for the majority spin and 0.87 eV for the minority spin, which add in squares. In these sums the two spins have 0.14 and 0.14 states per eV and atom, with root-mean-square velocities of 4.59 and 1.65 × 10⁵ m/s. With one relaxation time, the current's spin polarisation is 77%, in favour of the majority spin."]}, "run_times": {"this_property": ["r²SCAN single point with band energies, 14 runs (18 atoms, 432 k-points, spin-polarised): from 73 s (bands at 58 k-points) to 2.1 min (bands at 256 k-points) on 16 vCPUs (AMD EPYC), summing to 24 min.", "BoltzTraP2, band interpolation and Boltzmann transport, 4 runs (18 atoms): from 4 s (12 bands, 58 irreducible k-points) to 14 s (13 bands, 1,024 irreducible k-points) on 4 vCPUs (AMD EPYC), summing to 32 s.", "Together these used 6.5 vCPU-hours."]}}